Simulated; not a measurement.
{"formula": "La2IrAl3", "space_group": "P6_3/mmc", "property": "Bader charges", "method": {"name": "r²SCAN, with Bader's analysis of the density", "program": "our DFT code", "known_error": "In our tests on over 100 crystals, our DFT code's and VASP's mean charges of an element differed by 0.01 e in the median, and by about 0.3 e at most, in perchlorates, where our DFT code's match a calculation with all the electrons."}, "notes": ["A Bader charge is not an oxidation state: in a salt it's usually smaller, and in an alloy it also counts how the atoms share the space.", "Our own script averages the atoms' charges, and gives any maximum of the density on a bond between two like atoms of a non-metal or metalloid to those atoms.", "Electrons between the atoms, as in an electride, count as an atom's unless the density has a maximum there.", "The values leave out spin–orbit coupling."], "caution": "The crystal's structure or ground state is in some doubt; see the notes after the results.", "values": {"mean_charges_e": {"La": 1.18, "Ir": -3.8, "Al": 0.48}, "mean_basin_volumes_Å3": {"La": 22.5, "Ir": 35.2, "Al": 15.6}}, "structure": {"cell": {"a": 5.814, "c": 8.687}, "sites": [["La", "4f", "1/3", "2/3", 0.0442], ["Ir", "2a", 0, 0, 0], ["Al", "6h", 0.8461, 0.6922, 0.25]], "relaxed_in": "r²SCAN", "starting_structure": "a calculated one from the Alexandria database"}, "ground_state": {"method": "r²SCAN", "program": "our DFT code", "energy_above_hull_meV_per_atom": 20, "magnetic_order": "ferromagnetic", "kind_of_order_is_decided_in_this_method": false}, "notes_on_the_results": {"notes": ["The remaining notes are on the crystal's structure and ground state.", "The magnetic order is undecided, since the lowest states are too close to rank with confidence. DFT often gives a metal weak moments that the real one lacks, so this one's may not be real."]}, "run_times": {"this_property": ["Our DFT code, r²SCAN single point with Bader charges (12 atoms, 486 k-points, spin-polarised): 27 s on 16 vCPUs (AMD EPYC)."]}}